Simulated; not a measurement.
{"formula": "Ca3Ge4", "space_group": "P6_3/m", "property": "point defect", "of": {"defect": "N on Ge's site", "site": ["Ge", "12i", 0.0897, 0.3462, 0.1049]}, "method": {"name": "DD-RSH-CAM supercell at one k-point, with the atoms held where r²SCAN left them after a search in PBEsol, and corrected for its size", "program": "VASP 6.6.1, with our DFT code for the band gap and the permittivities, and pydefect 0.10.1 for the correction", "known_error": "Seventeen donors' levels were 0.19 eV from measured ones on average, but the six deeper than 0.1 eV were 0.4 off and the worst 1.7."}, "notes": ["Only the nearest neighbours are listed, so longer bonds may be left out.", "A shallow level's depth isn't the hybrid's own, since the model takes its mass and permittivity from the study in r²SCAN."], "caution": "Some of these results are doubtful; see the notes after them.", "structure": {"cell": {"a": 8.711, "c": 15.166}, "sites": [["Ca", "2a", 0, 0, 0.25], ["Ca", "2b", 0, 0, 0], ["Ca", "2c", "1/3", "2/3", 0.25], ["Ca", "12i", 0.0914, 0.4252, 0.5997], ["Ge", "2d", "2/3", "1/3", 0.25], ["Ge", "4f", "1/3", "2/3", 0.0526], ["Ge", "6h", 0.3697, 0.0563, 0.25], ["Ge", "12i", 0.0897, 0.3462, 0.1049]], "relaxed_in": "r²SCAN", "starting_structure": "a calculated one from the Materials Project"}, "values": {"host_band_gap_eV": 0.59, "stable_charges": [1, 0], "transition_levels": [{"charges": "+1/0", "above_valence_band_eV": 0.58, "below_conduction_band_eV": 0.01, "kind": "shallow donor"}]}, "ground_state": {"method": "r²SCAN", "program": "our DFT code", "energy_above_hull_meV_per_atom": 13, "magnetic_order": "none"}, "notes_on_the_results": {"notes": ["Those differ slightly, which adds to the error of any difference between the runs, and can by itself fail a check.", "Charges from +1 to −1 were calculated, in a supercell of 126 atoms whose images lie 15.1 Å apart. There, at one mean-value k-point, away from Γ, VASP relaxed 13 defect structures with PBEsol, and then, with r²SCAN, the best at each charge that the defect held. A relaxation stops, often at its first step in the second functional, once it is predicted to gain under 4 meV more in the first or 8 meV in the second, and that gain is counted. One that runs out of steps may have up to 50 meV left. The size correction (after Kumagai and Oba) uses a static permittivity of 26 to 30 by axis, from our DFT code's perturbation theory with r²SCAN. That functional gives this crystal a direct gap of only 0.53 eV, so the permittivity is a rough one, from a coarse k-mesh that avoids the points of high symmetry. Of three sites it is on the one that is lowest at a charge of +1, by 0.49 and 0.79 eV in PBEsol. Its other charges were started only there, and on another site its levels may differ. Of the four sites that Ge has, only three were calculated.", "VASP then ran DD-RSH-CAM on three of the defect's structures and on the perfect cell, with the atoms held. Those are the states that were stable in r²SCAN or might become so, and the hybrid hasn't tested any other charge. The valence-band top is the perfect cell's highest level, moved by r²SCAN's step from its k-point to the true top, and the gap of 0.6 eV is DD-RSH-CAM's by our DFT code. DD-RSH-CAM's share of exact exchange falls from 100% at short range to 5% at long range, which is the inverse of the crystal's electronic permittivity, and is half way between at 0.4 Å.", "As the Fermi level rises through the gap, the defect's charge goes from +1 to 0. (+1/0) is shallow: no deeper state of its electron was found, and a hydrogen-like model with a calculated band mass of 0.82 free-electron masses binds it by roughly 0.015 eV. No negative state was found to be stable in the gap (though the crossing (+1/−1) lies only 0.06 eV inside the conduction band).", "Counting from the valence-band top, the study from r²SCAN's energies, in HSE06's gap of 0.7 eV, has (+1/−1) at 0.61 eV. That puts (+1/−1) 0.09 eV below HSE06's conduction-band bottom.", "At a charge of +1, it has 2 Ge at 1.94 to 1.97 Å and 1 Ca at 2.63 Å, where Ge had 2 Ge at 2.49 to 2.65 Å and 1 Ca at 2.98 Å, and lies 0.9 Å off the site, and one Ge atom has moved 0.9 Å towards the defect's site.", "The remaining notes are on the crystal's structure and ground state.", "Learned potentials relaxed some other structures of this formula and put them higher, and DFT didn't calculate them, so one may still be lower.", "In r²SCAN, a gap as narrow as this crystal's is often half the real one, or less."]}, "run_times": {"this_property": ["Our DFT code, r²SCAN DFPT permittivity and Born charges with their ground state (42 atoms, 75 k-points, 196-point k-mesh for the density and further k-points of its own for the field's response): 29 min on 16 vCPUs (Intel Xeon).", "Our DFT code, RPA@r²SCAN dielectric matrix at one q-point with its ground state (42 atoms, 1 k-point, 4,158 empty bands, 100 eV screening cutoff): 2.9 min on 16 vCPUs (AMD EPYC).", "Our DFT code, DD-RSH-CAM single point (42 atoms, 2×2×2 k-mesh): 4.2 min on 32 vCPUs (Intel Xeon).", "Our DFT code, DD-RSH-CAM's screened stand-in single point with band energies (42 atoms, 2×2×2 k-mesh, bands at 3 k-points): 6.5 min on 32 vCPUs (Intel Xeon).", "Our DFT code, r²SCAN single point (42 atoms, 18 k-points): 36 s on 4 vCPUs (Intel Xeon).", "Our DFT code, HSE06 single point with band energies (42 atoms, 2×2×2 k-mesh, bands at 3 k-points): 6.2 min on 32 vCPUs (Intel Xeon).", "Our DFT code, r²SCAN single point with band energies (42 atoms, 32 k-points, bands at 4 k-points): 17 s on 16 vCPUs (AMD EPYC).", "Our DFT code, r²SCAN DFPT permittivity and Born charges with their ground state (42 atoms, 18 k-points): 22 min on 16 vCPUs (AMD EPYC).", "Our DFT code, r²SCAN DFPT Γ-point phonons with their ground state (42 atoms, 18 k-points): 5.1 h on 16 vCPUs (AMD EPYC).", "pydefect, finite-size charge corrections, 14 runs: 2 to 3 s each on 4 vCPUs, summing to 38 s.", "Its runs, timed or not, include those on the perfect crystal, and the semilocal search for the defect's structures."]}}